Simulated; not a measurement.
{"series": "on bare Ir(111): M(CO)₆ dissociates at its bond to CO", "what_changes": "the central atom M", "about": "These values are gathered from the members' own records, and the series may have further members that aren't given here. A pair of members is compared in the methods that have both. The methods disagree on it if two put it in opposite orders, each by more than any stated margin, and it's otherwise too close to tell if one is within that margin. Signs are counted likewise. A percentage is null where the mean size is within the margin. Agreement between methods doesn't show that they're right.", "quantities": [{"quantity": "the reaction energy, in eV", "methods_and_checks": ["Plane-wave PAW DFT on slabs in the DFT code, with no zero-point terms. A learned potential proposed the structures, r²SCAN+rVV10 converged them, and any other method is a single point on those. This sort of step missed our check against measurements. Against 10 barriers from the gas to the dissociation of H₂, CH₄ and NH₃ on elemental metals, derived from experiments, r²SCAN+rVV10 was off by 0.34 eV on average (55% of their mean size), and too low in 9. Of 24 differences over 0.3 eV between those cases, r²SCAN+rVV10 had the right sign in 24, and was off by 0.26 eV (35%) on average. Most of the references are for a rigid face, where ours relaxes. That of H₂ on Ru is on the way in from the gas, where ours is a later saddle. No precursor was checked. RPBE has no dispersion term, so can put a state that dispersion binds, as it does a large adsorbed molecule, far too high. The methods' agreement is therefore also counted without it."], "members": [{"member": "Mo", "note": "Its own record lists a doubt. On a finer k-mesh, r²SCAN+rVV10 gives -3.89 eV.", "r²SCAN+rVV10": -3.93, "rev-vdW-DF2": -3.25, "RPBE": -1.12}, {"member": "W", "note": "Its own record lists a doubt. Its path starts with a bond already parted, so its barrier may be only a later part's.", "r²SCAN+rVV10": -4.11, "rev-vdW-DF2": -3.36, "RPBE": -1.27}], "agreement": {"margin": 0.03, "all methods but RPBE": {"on_each_member's_sign": {"agree": 2, "disagree": 0}, "on_each_pair's_order": {"agree": 1, "disagree": 0}}, "all methods": {"on_each_member's_sign": {"agree": 2, "disagree": 0}, "on_each_pair's_order": {"agree": 1, "disagree": 0}}, "rev-vdW-DF2 against r²SCAN+rVV10": {"on_each_member's_sign": {"agree": 2, "disagree": 0}, "on_each_pair's_order": {"agree": 1, "disagree": 0}, "mean_difference": 0.715, "mean_absolute_difference_as_percent_of_the_mean_size": 17.8, "mean_absolute_difference_in_changes_between_members_as_percent_of_their_mean_size": 38.9}, "RPBE against r²SCAN+rVV10": {"on_each_member's_sign": {"agree": 2, "disagree": 0}, "on_each_pair's_order": {"agree": 1, "disagree": 0}, "mean_difference": 2.83, "mean_absolute_difference_as_percent_of_the_mean_size": 70.3, "mean_absolute_difference_in_changes_between_members_as_percent_of_their_mean_size": 16.7}}}]}